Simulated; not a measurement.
{"formula": "GdNi3Al9", "space_group": "R32", "property": "plasma frequency and Fermi velocity", "method": {"name": "r²SCAN", "program": "The DFT code and BoltzTraP2 26.3.1", "known_error": "In our tests on 28 metals, its plasma frequencies missed the measured ones by 13% in the median and were mostly too high, most of all in the magnets Fe and FeSn, at 1.7 and 2.6 times the measured."}, "notes": ["BoltzTraP2 interpolated the bands from 892 irreducible k-points. The sums over the Fermi surface are at 300 K, without spin–orbit coupling. The plasma frequency is Drude's, unscreened. All electrons are taken to have one mean free path λ, which isn't calculated. Correlations that make electrons heavier are left out.", "These are the figures of the magnetic order that is given, and can change much with that order.", "The remaining notes are on the crystal's structure and ground state.", "r²SCAN can choose the wrong magnetic order in a metal."], "values": {"plasma_frequency_eV": 3.23, "rms_fermi_velocity_1e5_m_per_s": 6.12, "resistivity_times_mean_free_path_1e-16_ohm_m2": 29.7, "lowest_plasma_frequency_eV": 2.98, "highest_plasma_frequency_eV": 3.35, "resistivity_times_mean_free_path_along_best_axis_1e-16_ohm_m2": 27.8, "resistivity_times_mean_free_path_along_worst_axis_1e-16_ohm_m2": 34.3}, "structure": {"cell": {"a": 7.255, "c": 27.319}, "sites": [["Gd", "6c", 0, 0, 0.1668], ["Ni", "18f", 0, 0.6606, 0.4179], ["Al", "6c", 0, 0, 0.0518], ["Al", "6c", 0, 0, 0.2819], ["Al", "6c", 0, 0, 0.3867], ["Al", "9d", 0.6658, 0, 0], ["Al", "9e", 0.7923, 0, 0.5], ["Al", "18f", 0, 0.329, 0.5683]], "relaxed_in": "r²SCAN", "starting_structure": "a calculated one from the Materials Project"}, "ground_state": {"method": "r²SCAN", "program": "dft", "energy_above_hull_meV_per_atom": 0, "magnetic_order": "antiferromagnetic"}, "notes_on_the_results": {"notes": ["The plasma frequency is 3.35 eV in the ab plane and 2.98 along c, with a root mean square of 3.23. On their own k-mesh, these sums have 0.17 states per eV and atom at the Fermi level.", "The resistivity times λ is 27.8 × 10⁻¹⁶ Ω m² in the ab plane and 34.3 along c, with a harmonic mean of 29.7."]}, "run_times": {"this_property": ["r²SCAN single point with band energies, 9 runs (26 atoms, 245 k-points, spin-polarised): from 64 s (bands at 35 k-points) to 3.8 min (bands at 320 k-points) on 16 vCPUs (AMD EPYC), summing to 26 min.", "BoltzTraP2, band interpolation and Boltzmann transport, 4 runs (26 atoms, 14 bands): from 4 s (35 irreducible k-points) to 9 s (892 irreducible k-points) on 4 vCPUs (Intel Xeon), summing to 26 s.", "Together these used 7.1 vCPU-hours."]}}